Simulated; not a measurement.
{"conductor": "Ru (hcp)", "grain_boundary": "asymmetric 70° boundary (10 -6 -4 1)/(8 -6 -2 -9)", "guest": "F", "series": ["One F atom in each repeat of the asymmetric 70° boundary (10 -6 -4 1)/(8 -6 -2 -9) of Ru (hcp)"], "method_of_the_energies": "Plane-wave PAW DFT in our DFT code, at 0 K, without vibrations or spin–orbit coupling. The periodic cell has 238 atoms, and two boundaries about 16 Å apart, which an inversion makes alike. r²SCAN relaxed its atoms (to 0.015 eV/Å, on a coarser mesh, and without the program's test for saddles) and its third vector. The energies are single points on a mesh of 20 k-points in the whole zone, in a single layer along the normal, with a Gaussian smearing of 0.15 eV extrapolated to none, and with the search for lower electronic states on. Those in PBEsol and RPBE are on r²SCAN's structures, scaled evenly to each method's own bulk volume. The plane waves fade out smoothly around 570 eV in r²SCAN, 510 eV in PBEsol and 510 eV in RPBE. The segregation energy is the cost of moving the guest to the boundary from the perfect crystal, so a negative one favours the boundary. In the perfect crystal the guest has the lowest of 5 forms that r²SCAN relaxed, in holes that a learned potential proposed or in an atom's place, or from starts based on forms that our separate searches had found in other cells. That cell is fixed, and has 144 sites and 66 k-points. Any of the host's atoms that are gained or lost count at the bulk's energy. The clean boundary has the same cutoffs and k-points.", "method_of_the_resistance": "Landauer transmission at zero bias between two semi-infinite perfect crystals, from plane-wave PAW DFT in our DFT code, in r²SCAN, PBEsol and LAK (the meta-GGA of Lebeda, Aschebrock and Kümmel), all on one structure. The junction's potential comes from a slab of 344 atoms, with about 15 Å or more of each crystal, k-points that span 38 Å or more, a Gaussian smearing of 0.1 eV and no search for lower electronic states. Each crystal's potential comes from a bulk run of its own. The plane waves fade out smoothly around 570 eV in r²SCAN, 510 eV in PBEsol and 570 eV in LAK. The conductance per area, G, is averaged over the electrons' energies at 300 K, with the atoms at rest, and is summed over 52 inequivalent k-points in r²SCAN, on a fixed mesh of 10×10. With G₁ and G₂ the perfect crystals' ballistic conductances, the specific resistance is 1/G − (1/G₁ + 1/G₂)/2, a formula that takes the arriving electrons' directions to be randomised. 1 fΩ m² is 10⁻¹⁵ Ω m². The junction is one boundary of the periodic cell, cut midway to the next on each side, and not relaxed again. The program's second, refined self-consistent run was left out.", "structure_found_by": "The clean boundary is the lowest that r²SCAN relaxed after a search on learned potentials. The learned potential PET-MAD relaxed one F atom in each of 152 of the boundary's holes, which gave 79 unlike sites that lie within 4 Å of its plane and beside a disturbed atom. This series takes that potential's three lowest, and others spread evenly over its ranks. This one was number 72 from the lowest, and r²SCAN relaxed it, with no annealing. The guests repeat with the cell.", "tests": "For three lone O and C atoms at such boundaries in Ru and Cu, finer meshes at the boundary changed the segregation energy by at most 0.025 eV (2.5%). A finer sum over k-points, with 15 Å of each crystal in place of 11, changed the added resistance by at most 3% of itself. Thicker grains weren't tested with a guest. Without one, grains about 1.7 times as thick changed the resistance by 7% in MoSi2, by 4% in Cu and by under 2% in seven other conductors. On 15 ordered grain boundaries in 11 conductors, 25 Å of each crystal in the slab changed the resistance by at most 0.5%. As a second code, SIESTA with TBtrans repeated 21 of our smaller general boundaries and faults in PBEsol, on the same structures and by the same formula. Of those, 9 had guests, and all were drawn at random. Our DFT code's whole resistance differed from SIESTA's by a median 0.9%, and by at most 19%.", "lab_check": "We found no usable measurement of what a known amount of an impurity adds to a boundary's resistance. On elemental metals' clean boundaries this method missed its lab check, as in earlier studies, since real polycrystals resisted up to several times as much. These energies haven't been compared with measurements.", "geometry": {"chosen": "At random, from the boundaries with unlike planes on the two sides that fit a small periodic cell, are turned by over 15° and lie over 10° from a symmetric one. It stands for a general boundary, but isn't a draw from a real film's.", "lower grain": {"plane": "(10 -6 -4 1)", "along_x": "[0 -1 1 -2]"}, "upper grain": {"plane": "(8 -6 -2 -9)", "along_x": "[-2 -5 7 0]"}, "disorientation_deg": 70, "that_smallest_equivalent_rotation's_axis_from_the_boundary's_normal_deg": 36, "largest_strain_of_either_grain_in_the_plane_percent": 0.14, "r²SCAN_lattice_constants_A": [2.704, 2.704, 4.262]}, "doubts": ["Some of these results are doubtful; see the notes after them."], "guests_per_nm2": 0.99, "segregation_energy_eV": {"r²SCAN": -1.56, "PBEsol": -1.65, "RPBE": -1.37}, "resistance": {"r²SCAN": {"specific_resistance_fOhm_m2": 0.887, "conductance_per_fOhm_m2": 0.6575, "perfect_crystal's_ballistic_conductance_per_fOhm_m2": {"lower grain": 1.48, "upper grain": 1.69}, "percent_of_channels_reflected": {"lower grain": 55.7, "upper grain": 61.0}, "percent_that_must_reflect_for_want_of_a_channel_at_the_same_wavevector_of_this_cell": {"lower grain": 0.0, "upper grain": 12.0}, "change_in_the_resistance_on_every_other_k_point_percent": 0.7}, "PBEsol": {"specific_resistance_fOhm_m2": 0.886, "conductance_per_fOhm_m2": 0.6566, "perfect_crystal's_ballistic_conductance_per_fOhm_m2": {"lower grain": 1.48, "upper grain": 1.68}, "percent_of_channels_reflected": {"lower grain": 55.5, "upper grain": 60.9}, "percent_that_must_reflect_for_want_of_a_channel_at_the_same_wavevector_of_this_cell": {"lower grain": 0.0, "upper grain": 13.0}, "change_in_the_resistance_on_every_other_k_point_percent": 0.4}, "LAK": {"specific_resistance_fOhm_m2": 0.897, "conductance_per_fOhm_m2": 0.6536, "perfect_crystal's_ballistic_conductance_per_fOhm_m2": {"lower grain": 1.48, "upper grain": 1.69}, "percent_of_channels_reflected": {"lower grain": 56.0, "upper grain": 61.3}, "percent_that_must_reflect_for_want_of_a_channel_at_the_same_wavevector_of_this_cell": {"lower grain": 0.0, "upper grain": 12.0}, "change_in_the_resistance_on_every_other_k_point_percent": 0.6}}, "its_range_across_methods_as_percent_of_their_mean": 1.2, "resistivity_that_one_such_boundary_across_a_line_every_10_nm_would_add_uOhm_cm": {"r²SCAN": 8.87, "PBEsol": 8.86, "LAK": 8.97}, "the_clean_boundary": {"r²SCAN_energy_J_m2": 2.21, "specific_resistance_fOhm_m2": {"r²SCAN": 0.759, "PBEsol": 0.763, "LAK": 0.765}}, "added_resistance": {"fOhm_m2": {"r²SCAN": 0.128, "PBEsol": 0.124, "LAK": 0.132}, "as_percent_of_the_clean": {"r²SCAN": 16.8, "PBEsol": 16.2, "LAK": 17.2}, "agreement": "Every method has the resistance rise.", "fOhm_m2_on_every_other_k_point": {"r²SCAN": 0.131, "PBEsol": 0.127, "LAK": 0.135}}, "the_boundary": {"about": "In r²SCAN, against the perfect crystal with as many atoms. An atom is disturbed if its dozen or so nearest neighbours lie, as a root mean square, over 0.26 Å from their places on either side. Those counts, the distances and the holes are of the host's atoms alone. A guest's neighbours reach to 1.25 times its shortest bond to another element, allowing for the atoms' sizes.", "guests": [{"height_over_the_boundary's_plane_A": -2.0, "neighbours_A": [["Ru", 2.16], ["Ru", 2.22], ["Ru", 2.23], ["Ru", 2.24], ["Ru", 2.3]], "Voronoi_volume_A3": 11.6, "Bader_charge_e": -0.72}], "the_guest_in_the_bulk": {"sort": "in an atom's place", "neighbours_A": [["Ru", 2.14], ["Ru", 2.15], ["Ru", 2.15]], "Voronoi_volume_A3": 13.6, "Bader_charge_e": -0.68}, "farthest_that_a_host_atom_moved_A": 1.12, "with_the_guests": {"repeat's_area_A2": 100.7, "excess_volume_A3_per_A2": 0.37, "disturbed_atoms_per_nm2": 40.7, "thickness_of_their_layer_A": 7.3, "change_in_pairs_within_3.24_A_per_nm2": {"Ru–Ru": -18.9}, "shortest_distances_A": {"Ru–Ru": {"here": 2.4, "in_the_bulk": 2.64}}, "roomiest_hole's_distance_to_its_atoms_A": {"here": 2.21, "in_the_bulk": 1.89}}, "clean": {"repeat's_area_A2": 100.7, "excess_volume_A3_per_A2": 0.29, "disturbed_atoms_per_nm2": 38.7, "thickness_of_their_layer_A": 6.9, "change_in_pairs_within_3.24_A_per_nm2": {"Ru–Ru": -16.9}, "shortest_distances_A": {"Ru–Ru": {"here": 2.39, "in_the_bulk": 2.64}}, "roomiest_hole's_distance_to_its_atoms_A": {"here": 2.11, "in_the_bulk": 1.89}}}, "structure": {"repeat_in_the_plane_A": [[9.7382, 0.0, 0.0], [4.1066, 10.3436, 0.0]], "lower_crystal": {"fills_the_heights_below_A": -0.134, "vectors_A": [[-9.7382, 0.0, 0.0], [-4.1066, -10.3436, 0.0], [-3.7427, -2.0334, 0.2681]], "atoms_A": [["Ru", 5.054, 1.687, -1.586], ["Ru", 3.558, 0.169, -0.022]]}, "atoms_between_A": [["Ru", 3.558, 0.166, -0.043], ["Ru", 10.286, 10.177, 0.043], ["Ru", 3.909, 8.48, 0.289], ["Ru", 6.536, 8.133, 0.31], ["Ru", 9.917, 6.434, 0.536], ["Ru", 2.793, 6.115, 0.563], ["Ru", 6.183, 4.415, 0.783], ["Ru", 8.798, 4.068, 0.804], ["Ru", 2.447, 2.379, 1.032], ["Ru", 5.06, 2.043, 1.078], ["Ru", 8.435, 0.346, 1.293], ["Ru", 1.322, 0.007, 1.349], ["Ru", 8.772, 8.658, 1.581], ["Ru", 11.395, 8.32, 1.671], ["Ru", 5.029, 6.617, 1.872], ["Ru", 7.659, 6.29, 1.923], ["Ru", 11.05, 4.58, 2.1], ["Ru", 3.947, 4.239, 2.152], ["Ru", 9.946, 2.198, 2.4], ["Ru", 7.318, 2.561, 2.421], ["Ru", 6.181, 0.16, 2.619], ["Ru", 3.563, 0.51, 2.685], ["Ru", 3.917, 8.854, 2.924], ["Ru", 6.502, 8.495, 2.987], ["Ru", 9.925, 6.786, 3.244], ["Ru", 2.789, 6.509, 3.284], ["Ru", 8.811, 4.415, 3.46], ["Ru", 6.173, 4.784, 3.481], ["Ru", 5.007, 2.478, 3.726], ["Ru", 2.43, 2.707, 3.733], ["Ru", 8.469, 0.654, 3.96], ["Ru", 1.322, 0.365, 3.997], ["Ru", 8.829, 8.954, 4.201], ["Ru", 11.435, 8.671, 4.403], ["Ru", 7.599, 6.646, 4.553], ["Ru", 5.012, 7.061, 4.666], ["F", 6.411, 1.044, 4.725], ["Ru", 11.002, 4.875, 4.744], ["Ru", 3.938, 4.636, 4.754], ["Ru", 9.957, 2.511, 5.021], ["Ru", 7.316, 3.027, 5.169], ["Ru", 3.517, 0.781, 5.367], ["Ru", 12.225, 6.684, 5.997], ["Ru", 8.774, 4.91, 6.001], ["Ru", 9.72, 7.368, 6.011], ["Ru", 7.039, 8.642, 6.091], ["Ru", 6.132, 5.207, 6.269], ["Ru", 4.944, 2.83, 6.295], ["Ru", 9.859, 10.084, 6.316], ["Ru", 12.627, 10.31, 6.45], ["Ru", 1.267, 0.122, 6.563], ["Ru", 2.32, 2.703, 6.628], ["Ru", 4.392, 8.223, 6.784], ["Ru", 3.645, 4.853, 7.2], ["Ru", 9.435, 2.268, 7.352], ["Ru", 10.767, 4.794, 7.476], ["Ru", 11.431, 8.453, 7.6], ["Ru", 6.927, 1.733, 7.725], ["Ru", 7.711, 6.69, 7.903], ["Ru", 4.228, 1.317, 8.125], ["Ru", 7.928, 4.141, 8.152], ["Ru", 8.804, 9.038, 8.248], ["Ru", 5.134, 6.393, 8.559], ["Ru", 5.455, 3.728, 8.64], ["Ru", 6.213, 8.767, 8.64], ["Ru", 1.646, 1.138, 8.779], ["Ru", 2.411, 6.083, 9.107], ["Ru", 2.764, 3.415, 9.124], ["Ru", 8.783, 0.65, 9.257], ["Ru", 3.585, 8.384, 9.394], ["Ru", 9.518, 5.658, 9.602], ["Ru", 9.922, 3.055, 9.699], ["Ru", 6.165, 0.288, 9.802], ["Ru", 10.669, 8.058, 9.942], ["Ru", 6.899, 5.303, 10.162], ["Ru", 7.294, 2.611, 10.191], ["Ru", 7.647, 10.242, 10.341], ["Ru", 8.03, 7.652, 10.432], ["Ru", 4.292, 4.939, 10.649], ["Ru", 4.66, 2.284, 10.695], ["Ru", 5.052, 9.932, 10.889], ["Ru", 5.432, 7.32, 10.984], ["Ru", 11.427, 4.59, 11.213], ["Ru", 2.06, 1.947, 11.274], ["Ru", 12.149, 9.551, 11.464], ["Ru", 2.806, 6.95, 11.534], ["Ru", 8.791, 4.19, 11.737], ["Ru", 9.173, 1.559, 11.768], ["Ru", 9.513, 9.181, 12.003], ["Ru", 9.91, 6.568, 12.052], ["Ru", 6.171, 3.816, 12.276], ["Ru", 6.533, 1.185, 12.299], ["Ru", 6.912, 8.824, 12.529], ["Ru", 7.295, 6.201, 12.588], ["Ru", 3.557, 3.453, 12.805], ["Ru", 3.922, 0.838, 12.848], ["Ru", 4.294, 8.453, 13.076], ["Ru", 4.676, 5.837, 13.117], ["Ru", 10.659, 3.086, 13.344], ["Ru", 1.301, 0.471, 13.378], ["Ru", 11.405, 8.084, 13.615], ["Ru", 11.788, 5.457, 13.658], ["Ru", 8.036, 2.709, 13.867], ["Ru", 8.418, 0.097, 13.921], ["Ru", 8.787, 7.71, 14.152], ["Ru", 9.165, 5.091, 14.192], ["Ru", 5.422, 2.349, 14.412], ["Ru", 9.904, 10.077, 14.458], ["Ru", 6.164, 7.345, 14.685], ["Ru", 6.542, 4.724, 14.721], ["Ru", 2.8, 1.983, 14.948], ["Ru", 7.282, 9.708, 14.989], ["Ru", 3.545, 6.97, 15.213], ["Ru", 3.922, 4.354, 15.262], ["Ru", 9.916, 1.611, 15.481], ["Ru", 4.66, 9.348, 15.535], ["Ru", 10.66, 6.603, 15.75], ["Ru", 11.037, 3.987, 15.794], ["Ru", 7.295, 1.248, 16.026], ["Ru", 11.779, 8.976, 16.069]], "upper_crystal": {"fills_the_heights_above_A": 16.176, "vectors_A": [[-9.7382, 0.0, 0.0], [-4.1066, -10.3436, 0.0], [0.7426, 4.988, 0.2679]], "atoms_A": [["Ru", 8.037, 6.235, 16.288], ["Ru", 8.415, 3.618, 16.332]]}}, "notes_on_the_results": {"doubts": ["The guest moved by 2.2 Å from the potential's site, and may now be at another of this series."]}, "run_times": ["relaxations of the guest in the boundary's holes, on the learned potential PET-MAD (238 atoms): 873 s on 32 vCPUs (Intel Xeon).", "r²SCAN relaxation of the boundary with its guest, in our DFT code (238 atoms): 1,591 s on 32 vCPUs (Intel Xeon).", "r²SCAN single points of the grains' perfect crystals, in our DFT code, 2 runs (2 atoms): 12 to 17 s each on one H200.", "r²SCAN relaxation of the clean boundary, in our DFT code (236 atoms): 12 s on one H200.", "relaxations of the guest in the perfect crystal's holes, on the learned potential PET-MAD (145 atoms): 98 s on 32 vCPUs (AMD EPYC).", "r²SCAN relaxation of the guest in the perfect crystal, in our DFT code, 3 runs (144 to 145 atoms): 16 to 20 s each on one H200.", "r²SCAN relaxation of the guest in the perfect crystal, in our DFT code, 2 runs (144 atoms): 14 to 16 s each on one H100.", "r²SCAN single point of the perfect supercell, in our DFT code, 2 runs (144 atoms): 11 to 66 s each on one H200.", "r²SCAN single point of the guest in the perfect crystal, in our DFT code, 2 runs (144 atoms): 105 to 114 s each on one H100.", "r²SCAN single point of the guest in the perfect crystal, in our DFT code (144 atoms): 110 s on one H200.", "PBEsol relaxation of the bulk, in our DFT code (2 atoms): 8 s on 16 vCPUs (AMD EPYC).", "PBEsol single point of the guest in the perfect crystal, in our DFT code (144 atoms): 55 s on one H100.", "PBEsol single point of the perfect supercell, in our DFT code (144 atoms): 40 s on one H200.", "RPBE relaxation of the bulk, in our DFT code (2 atoms): 9 s on 16 vCPUs (AMD EPYC).", "RPBE single point of the guest in the perfect crystal, in our DFT code (144 atoms): 65 s on one H100.", "RPBE single point of the perfect supercell, in our DFT code (144 atoms): 44 s on one H200.", "r²SCAN single point of the bicrystal with its guests, in our DFT code (238 atoms): 104 s on one H100.", "PBEsol single point of the bicrystal with its guests, in our DFT code (238 atoms): 70 s on one H100.", "PBEsol single points of the grains' perfect crystals, in our DFT code (2 atoms): 13 s on one H200.", "RPBE single point of the bicrystal with its guests, in our DFT code (238 atoms): 55 s on one H100.", "RPBE single points of the grains' perfect crystals, in our DFT code (2 atoms): 9 s on one H200.", "r²SCAN single point of the bicrystal, in our DFT code (236 atoms): 94 s on one H200.", "PBEsol single point of the bicrystal, in our DFT code (236 atoms): 50 s on one H200.", "RPBE single point of the bicrystal, in our DFT code (236 atoms): 46 s on one H200.", "r²SCAN transmission in our DFT code (344 atoms): 385 s on one H100.", "PBEsol transmission in our DFT code (344 atoms): 307 s on one H100.", "LAK transmission in our DFT code (344 atoms): 380 s on one H100.", "r²SCAN transmission in our DFT code (343 atoms): 329 s on one H200.", "PBEsol transmission in our DFT code (343 atoms): 279 s on one H200.", "LAK transmission in our DFT code (343 atoms): 324 s on one H200.", "r²SCAN relaxation of the boundary with its guests taken out again, in our DFT code (236 atoms): 372 s on 32 vCPUs (AMD EPYC)."]}